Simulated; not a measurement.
{"formula": "Cs2Ba3Cu2Sb2S10", "space_group": "C2/m", "property": "point defect", "of": {"defect": "Cs vacancy"}, "method": {"name": "HSE06 supercell at one k-point, with the atoms held where r²SCAN+rVV10 left them after a search in PBEsol, and corrected for its size", "program": "VASP 6.6.1, with our DFT code for the band gap and the permittivities, and pydefect 0.10.1 for the correction"}, "notes": ["Charges from +1 to −3 were calculated, in a supercell of 57 atoms whose images lie 9.9 Å apart. There, at one mean-value k-point, away from Γ, VASP relaxed eleven defect structures with PBEsol, and then, with r²SCAN+rVV10, the best at each charge that the defect held. A relaxation stops, often at its first step in the second functional, once it is predicted to gain under 4 meV more in the first or 8 meV in the second, and that gain is counted. One that runs out of steps may have up to 50 meV left. The size correction (after Kumagai and Oba) uses a static permittivity of 10.0 to 14.6 by axis.", "VASP then ran HSE06 on four of the defect's structures and on the perfect cell, with the atoms held. Those are the states that were stable in r²SCAN or might become so, and the hybrid hasn't tested any other charge. The valence-band top is the perfect cell's highest level, moved by r²SCAN's step from its k-point to the true top, and the gap of 2.4 eV is HSE06's by our DFT code. These values leave out spin–orbit coupling, which hardly changes the ground state's gap.", "The remaining notes are on the crystal's structure and ground state.", "r²SCAN+rVV10 puts Cu's and Ag's filled d levels too high, so such a compound's gap is typically 0.6 to 1.1 eV too narrow, and can close."], "caution": "Some of these results are doubtful; see the notes after them.", "values": {"host_band_gap_eV": 2.41, "stable_charges": null, "transition_levels": [{"charges": "0/-1", "above_valence_band_eV": null, "below_conduction_band_eV": null}, {"charges": "-1/-2", "above_valence_band_eV": 2.05, "below_conduction_band_eV": 0.36}, {"charges": "-2/-3", "above_valence_band_eV": null, "below_conduction_band_eV": null}]}, "structure": {"cell": {"a": 16.109, "b": 7.41, "c": 9.362, "beta": 116.67}, "sites": [["Cs", "4i", 0.2888, 0, 0.0665], ["Ba", "2a", 0, 0, 0], ["Ba", "4i", 0.1655, 0, 0.5117], ["Cu", "4h", 0, 0.2923, 0.5], ["Sb", "4i", 0.4336, 0, 0.7772], ["S", "4i", 0.3844, 0, 0.4906], ["S", "8j", 0.063, 0.1448, 0.7359], ["S", "8j", 0.1677, 0.2554, 0.2267]], "relaxed_in": "r²SCAN+rVV10", "starting_structure": "a calculated one from the Open Quantum Materials Database"}, "ground_state": {"method": "r²SCAN+rVV10", "program": "our DFT code", "energy_above_hull_meV_per_atom": 0, "magnetic_order": "none"}, "notes_on_the_results": {"notes": ["The study in r²SCAN has these doubts. At a charge of −3, but for the move of the conduction-band bottom to HSE06's, electrons are bound hardly more deeply than in the perfect crystal, if at all, and may lie on the host. So that charge isn't counted. Whether a charge more negative than −1 is stable isn't known, since that turns on an energy that this method can't give. The hybrid ran only on its structures, so a level beside a charge of −3 isn't settled here either.", "As the Fermi level rises through the gap, the defect's charge seems to go from 0 to −1, then −2, then −3. (0/−1) isn't settled: at a charge of 0, its hole might trap itself in so polar a crystal, and no distortion that would trap it was calculated. (−1/−2) lies 2.05 eV above the valence-band top and 0.36 eV below the conduction-band bottom. (−2/−3) isn't settled, and came out 2.05 eV above the valence-band top and 0.36 eV below the conduction-band bottom. It isn't known whether the defect can turn positive.", "Counting from the valence-band top, the study from r²SCAN+rVV10's energies, in the same gap, has (0/−1) not settled; (−1/−3) at 1.70 eV. Not all of that study's levels are settled.", "At a charge of −1, its 9 nearest S (at first 3.48 to 3.72 Å away) move by up to 0.1 Å outwards and 0.1 Å inwards, its 2 nearest Cs (at first 3.93 Å away) move about 0.25 Å inwards, and its nearest Sb (at first 4.03 Å away) moves about 0.05 Å inwards. At a charge of −2, with one unpaired electron and 74% of the atoms' spin on two S, its 9 nearest S (at first 3.48 to 3.72 Å away) move by up to 0.1 Å outwards and 0.1 Å inwards, its 2 nearest Cs (at first 3.93 Å away) move about 0.2 Å inwards, and its nearest Sb (at first 4.03 Å away) moves about 0.05 Å inwards. At a charge of −3, its 9 nearest S (at first 3.48 to 3.72 Å away) move by up to 0.1 Å outwards and 0.1 Å inwards, its 2 nearest Cs (at first 3.93 Å away) move about 0.25 Å inwards, and its nearest Sb (at first 4.03 Å away) moves about 0.05 Å outwards.", "Not every starting structure settled in the search for a distortion that traps a hole at a charge of −3, so a lower state at a charge of −2 may have been missed.", "In the study in r²SCAN, the last electron at a charge of −2 is bound hardly more deeply, if at all, than one that traps itself in the perfect crystal, which gains 0.77 eV with its self-interaction avoided. So it may belong or pass to the host, and that charge may not be stable. HSE06 often makes so wide a gap too narrow, by a few tenths of an eV or, in the widest, by over 2 eV, so levels may lie further from one edge or both than is given, and one just inside the true gap may be missed."], "on_the_method": {"known_error": "This sort of defect wasn't checked systematically, but donors' levels deeper than 0.1 eV were 0.3 eV from measured ones on average, and anion vacancies' 0.5 eV."}}, "run_times": {"this_property": ["Our DFT code, r²SCAN single point (19 atoms, 3×3×3 k-mesh): 12 s on 4 vCPUs (AMD EPYC).", "Our DFT code, r²SCAN single point (19 atoms, 100 k-points): 11 s on 16 vCPUs (AMD EPYC).", "Our DFT code, r²SCAN single point with band energies, 3 runs (19 atoms, 3×3×3 k-mesh): from 11 s (bands at 17 k-points) to 16 s (bands at 68 k-points) on 16 vCPUs (AMD EPYC), summing to 41 s.", "Our DFT code, HSE06 single point with band energies (19 atoms, 3×3×3 k-mesh, bands at 3 k-points): 3.1 min on 16 vCPUs (AMD EPYC).", "Our DFT code, r²SCAN single point with band energies (19 atoms, 36 k-points, bands at 4 k-points): 32 s on 4 vCPUs (Intel Xeon).", "Our DFT code, r²SCAN DFPT Γ-point phonons, permittivity and Born charges with their ground state (19 atoms, 36 k-points, further k-points of its own for the field's response): 64 s on 16 vCPUs (AMD EPYC).", "pydefect, finite-size charge corrections, 35 runs: 1 to 7 s each on 4 vCPUs (AMD EPYC), summing to 90 s.", "Its runs, timed or not, include those on the perfect crystal, and the semilocal search for the defect's structures."]}}